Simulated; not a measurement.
{"formula": "ScB12", "space_group": "Fm-3m", "property": "dilute substitutional solute", "of": {"solute": "Al"}, "method": {"name": "r²SCAN supercell, relaxed in a fixed cell and corrected for its strain", "program": "dft", "known_error": "In pure non-magnetic metals, plain r²SCAN missed 22 measured heats of solution by 0.13 eV on average and up to 0.5, 32 changes of volume by 0.6 Å³ and up to 3.8, with transition metals' the worst, and 18 bindings with a vacancy by 0.07 eV and up to 0.2, and all three heats at saturation were 0.3 to 0.7 eV too high; no compound was checked."}, "notes": ["One atom of Al took the place of one of Sc or B in a supercell of 104 atoms that repeats every 10.5 Å, and the atoms were relaxed in the fixed cell. Each of two unlike sites was calculated."], "structure": {"cell": {"a": 7.4}, "sites": [["Sc", "4a", 0, 0, 0], ["B", "48i", 0.5, 0.1693, 0.1693]], "relaxed_in": "r²SCAN", "starting_structure": "a measured one from the Crystallography Open Database"}, "values": {"replaces": "Sc", "heat_of_solution_from_its_element_eV": 1.9, "chemical_potential_of_the_replaced_atom_for_that_heat_from_its_element_eV": -2.95, "heat_of_solution_at_saturation_eV": 2.81, "change_of_volume_Å3_per_solute_atom": -0.9, "strongest_binding_with_a_neighbouring_vacancy_eV": null}, "ground_state": {"method": "r²SCAN", "program": "dft", "energy_above_hull_meV_per_atom": 0, "magnetic_order": "none"}, "notes_on_the_results": {"notes": ["With a vacancy of B at 2.75 Å, a check fails. One Sc lies 5.1 Å away, about as far as the supercell reaches, yet its bond to one B, which is 4.1 Å from the defect, goes from 2.77 to 3.19 Å. So the distortion may be that of the defect and its copies together, and a lone one's may differ. So any figure below for the binding energy is only as calculated, and doesn't count as a value.", "Its heat of solution on Sc is 1.90 eV, counted from fcc Al (space group Fm-3m). That is for the growth of the host that favours the solute most, with a chemical potential, counted from the element at 0 K, of −2.95 eV for Sc, in equilibrium with elemental B. The heat would be 2.17 eV on B, in the growth that favours each. So those differences needn't be site preferences. The Al prefers the site of Sc to that of B by 0.29 eV where the host is grown poorest in Sc, and the site of B to that of Sc by 0.02 eV where it is poorest in B. At saturation the heat on Sc is 2.81 eV, with chemical potentials, counted from the elements at 0 K, of −0.92 eV for Al and −2.95 eV for Sc, in equilibrium with elemental B and solid ScAl₂B₂₈ (structure by analogy). That heat depends on how stable solid ScAl₂B₂₈ really is, for which only a predicted structure was used. The higher the heat at saturation, the less dissolves.", "With the Al on Sc, relaxing moves the nearest atoms: 24 B by between 0.27 Å inwards and 0.23 Å outwards. The Al ends 0.68 Å off the site, and as nearest neighbours has 12 B at 2.25 to 2.62 Å. By the cell's stress and the host's bulk modulus, each atom of Al would shrink the crystal by 0.9 Å³, or 12% of a mean atom's volume. The solute is set against the supercell relaxed without it, which lies 0.06 eV under the undistorted crystal. This state has no moments, and no run started with one on the solute.", "On B the Al would change the volume by +7.4 Å³, and has 6 B at 1.95 to 2.32 Å.", "Its binding energy with a vacancy of B at 2.75 Å is 0.93 eV, so they attract. There the Al, which is on Sc, moves 0.33 Å towards the empty site. That is counted from the solute and the vacancy in cells of their own, with every cell corrected for its strain. Each cell is also set against the host as that relaxes once the cell's defects are undone. Against the undistorted host, the binding of 0.93 eV would be 0.80 eV. The binding of 0.93 eV is counted from cells with net moments of 0.0 μB for the pair, 0.4 for the lone vacancy and 0.0 for the lone Al, which the real crystal may lack.", "No site between the atoms was calculated. Each cell was relaxed again after the Al, or a lone vacancy's neighbour, had been pushed 0.3 Å off its place, so that no symmetry could hold it. That lowered the cell's energy by 0.64 eV for the lone Al on Sc, 0.44 eV for the lone Al on B and 0.11 eV for the lone vacancy of B, and the results above are for those forms. A lower form may still have been missed. Zero-point motion and the entropy of vibrations are left out."]}, "run_times": {"this_property": ["Choice of a supercell: 2 s on 16 vCPUs (AMD EPYC).", "r²SCAN single point, 3 runs (13 atoms, 12×12×12 k-mesh): 8 to 10 s each on 4 vCPUs (AMD EPYC), summing to 27 s.", "r²SCAN single point, 20 runs: from 14 s (104 atoms, 3×3×3 k-mesh, spin-polarised) to 7.9 min (103 atoms, 6×6×6 k-mesh, spin-polarised) on 16 vCPUs (AMD EPYC), summing to 45 min.", "r²SCAN relaxation in a fixed cell, 16 runs (3×3×3 k-mesh): from 11 s (104 atoms, 4 steps) to 1.9 min (103 atoms, spin-polarised, 6 steps) on 16 vCPUs (AMD EPYC), summing to 15 min.", "Together these used 16 vCPU-hours.", "Its runs, timed or not, include those on the perfect crystal, but not any shared ones behind its elements' energies and its competing phases."]}}